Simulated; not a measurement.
{"formula": "AlVO4", "space_group": "P-1", "property": "core-level shift in X-ray photoemission", "of": {"line": "Al 2p", "reference": "aluminium, in space group 225"}, "method": {"name": "r²SCAN without spin–orbit coupling, with a core electron taken out of one atom in a supercell of 72 atoms, and the valence electrons relaxed (ΔSCF). Our own script subtracts the reference crystal's result", "program": "VASP 6.6.1, with our DFT code and pydefect 0.10.1 for a charged supercell's images", "known_error": "In our tests on 16 lines of oxides with a gap, 11 shifts were 0.4 to 1.5 eV above the measured ones, by 1.1 on average, and the others, which were Ti's and those of the narrow-gap Bi₂O₂Se, were up to 0.8 below them."}, "notes": ["The hole leaves the supercell charged. The screening part includes a correction of +0.59 eV for its periodic images, with the electrons' permittivity of 3.6 to 3.7 that our DFT code gives in r²SCAN.", "Where Al is bonded to oxygen or fluorine, as here, its line is less sure than usual. In our tests on oxides, a second code's shifts differed from VASP's by 0.3 to 0.5 eV.", "Counted from the valence band's top, as the known error's measurements of such crystals are too, a shift tells as much of that top as of the atom's charge. Counted from the Fermi level, as most spectra are, the line would lie higher by up to that top's real distance from the conduction band. The top is r²SCAN's, whose error differs between kinds of state, so a small shift between two crystals with unlike tops may be the functional's.", "The sites of Al are numbered as the structure lists them, and a value without a site is the mean over its atoms.", "A positive shift is a higher binding energy than the reference's. The initial-state part is from the level's depth in the ground state, and the screening part is positive where the hole is screened less well than in the reference. Satellites, vibrations and surfaces are left out.", "The level's depth is from the crystal's own cell, and the screening part from two runs of the supercell with the same settings, with the hole and without. There the hole's atom is a species of its own, and the others may have softer PAW files.", "The reference was calculated at its measured structure.", "The remaining notes are on the crystal's structure and ground state.", "In our tests on thirteen oxides of pentavalent V, the gap in r²SCAN was from 13% narrower than the measured one to 30% wider, and more often wider."], "values": {"binding_energy_from_the_valence_band_top_eV": 71.95, "binding_energy_shift_eV": -0.75, "initial_state_part_eV": -2.93, "screening_part_eV": 2.18, "binding_energy_from_the_valence_band_top_by_site_eV": {"Al1": 71.97, "Al2": 71.97, "Al3": 71.92}, "binding_energy_shift_by_site_eV": {"Al1": -0.73, "Al2": -0.73, "Al3": -0.78}, "initial_state_part_by_site_eV": {"Al1": -2.9, "Al2": -2.91, "Al3": -2.97}, "screening_part_by_site_eV": {"Al1": 2.17, "Al2": 2.18, "Al3": 2.19}, "counted_from": "the valence band's top", "reference_counted_from": "the Fermi level"}, "structure": {"cell": {"a": 6.523, "b": 7.744, "c": 9.119, "alpha": 96.2, "beta": 107.21, "gamma": 101.43}, "sites": [["Al", "2i", 0.0372, 0.1926, 0.4924], ["Al", "2i", 0.251, 0.8004, 0.0918], ["Al", "2i", 0.4609, 0.383, 0.7102], ["V", "2i", 0.0029, 0.4963, 0.7553], ["V", "2i", 0.196, 0.1003, 0.8439], ["V", "2i", 0.4832, 0.1997, 0.3751], ["O", "2i", 0.0425, 0.2006, 0.9255], ["O", "2i", 0.0493, 0.0233, 0.6427], ["O", "2i", 0.0493, 0.349, 0.3521], ["O", "2i", 0.1553, 0.3685, 0.6741], ["O", "2i", 0.1594, 0.5977, 0.9319], ["O", "2i", 0.2486, 0.6354, 0.2365], ["O", "2i", 0.2528, 0.7971, 0.5326], ["O", "2i", 0.2578, 0.9351, 0.9343], ["O", "2i", 0.3546, 0.2267, 0.5239], ["O", "2i", 0.3583, 0.0093, 0.2461], ["O", "2i", 0.4563, 0.2428, 0.8612], ["O", "2i", 0.4778, 0.3818, 0.2851]], "relaxed_in": "r²SCAN", "starting_structure": "a calculated one from the Materials Project"}, "ground_state": {"method": "r²SCAN", "program": "our DFT code", "energy_above_hull_meV_per_atom": 0, "magnetic_order": "none"}, "run_times": {"this_property": ["Our DFT code, r²SCAN DFPT permittivity and Born charges with their ground state (36 atoms, 24 k-points): 3.9 min on 16 vCPUs (Intel Xeon).", "pydefect, image-charge correction: 2 s on 4 vCPUs (Intel Xeon).", "Its runs, timed or not, include those on its reference."]}}